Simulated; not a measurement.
{"formula": "Ni6CuAl3", "space_group": "P2_1/m", "property": "plasma frequency and Fermi velocity", "method": {"name": "r²SCAN", "program": "The DFT code and BoltzTraP2 26.3.1", "known_error": "In our tests on 28 metals, its plasma frequencies missed the measured ones by 13% in the median and were mostly too high, most of all in the magnets Fe and FeSn, at 1.7 and 2.6 times the measured."}, "notes": ["BoltzTraP2 interpolated the bands from 1900 irreducible k-points. The sums over the Fermi surface are at 300 K, without spin–orbit coupling. The plasma frequency is Drude's, unscreened. All electrons are taken to have one mean free path λ, which isn't calculated. Correlations that make electrons heavier are left out."], "values": {"plasma_frequency_eV": 3.7, "rms_fermi_velocity_1e5_m_per_s": 3.35, "resistivity_times_mean_free_path_1e-16_ohm_m2": 13.0, "lowest_plasma_frequency_eV": 2.92, "highest_plasma_frequency_eV": 4.42, "resistivity_times_mean_free_path_along_best_axis_1e-16_ohm_m2": 9.14, "resistivity_times_mean_free_path_along_worst_axis_1e-16_ohm_m2": 21.1}, "structure": {"cell": {"a": 6.705, "b": 4.093, "c": 8.862, "beta": 112.1}, "sites": [["Ni", "2e", 0.0149, 0.25, 0.1757], ["Ni", "2e", 0.017, 0.25, 0.6826], ["Ni", "2e", 0.2162, 0.25, 0.4757], ["Ni", "2e", 0.4178, 0.25, 0.279], ["Ni", "2e", 0.6158, 0.25, 0.0764], ["Ni", "2e", 0.8105, 0.25, 0.8686], ["Cu", "2e", 0.6136, 0.25, 0.5732], ["Al", "2e", 0.2061, 0.25, 0.9841], ["Al", "2e", 0.4245, 0.25, 0.7776], ["Al", "2e", 0.8295, 0.25, 0.3833]], "relaxed_in": "r²SCAN", "starting_structure": "a calculated one from the Alexandria database"}, "ground_state": {"method": "r²SCAN", "program": "dft", "energy_above_hull_meV_per_atom": 51, "magnetic_order": "none"}, "notes_on_the_results": {"notes": ["The plasma frequency is 4.42 eV along b, 3.61 at 9° from [101] and 2.92 at 8° from [10−1], with a root mean square of 3.70. On their own k-mesh, these sums have 0.53 states per eV and atom at the Fermi level.", "The resistivity times λ is 9.14 × 10⁻¹⁶ Ω m² along b, 13.4 at 4° from [101] and 21.1 at 13° from [10−1], with a harmonic mean of 13.0."]}, "run_times": {"this_property": ["r²SCAN single point with band energies, 11 runs (20 atoms, 200 k-points): from 12 s (bands at 98 k-points) to 78 s (bands at 350 k-points) on 16 vCPUs, summing to 7.4 min.", "BoltzTraP2, band interpolation and Boltzmann transport, 4 runs (20 atoms, 13 bands): from 6 s (98 irreducible k-points) to 29 s (1,900 irreducible k-points) on 4 vCPUs (AMD EPYC), summing to 53 s.", "Together these used 2.0 vCPU-hours."]}}